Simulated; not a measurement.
{"formula": "Ag3AuZn3", "space_group": "Cmmm", "property": "plasma frequency and Fermi velocity", "method": {"name": "r²SCAN", "program": "The DFT code and BoltzTraP2 26.3.1", "known_error": "In our tests on 28 metals, its plasma frequencies missed the measured ones by 13% in the median and were mostly too high, most of all in the magnets Fe and FeSn, at 1.7 and 2.6 times the measured."}, "notes": ["BoltzTraP2 interpolated the bands from 2645 irreducible k-points. The sums over the Fermi surface are at 300 K, without spin–orbit coupling. The plasma frequency is Drude's, unscreened. All electrons are taken to have one mean free path λ, which isn't calculated. Correlations that make electrons heavier are left out."], "values": {"plasma_frequency_eV": 6.27, "rms_fermi_velocity_1e5_m_per_s": 9.23, "resistivity_times_mean_free_path_1e-16_ohm_m2": 12.4, "lowest_plasma_frequency_eV": 5.58, "highest_plasma_frequency_eV": 6.63, "resistivity_times_mean_free_path_along_best_axis_1e-16_ohm_m2": 11.6, "resistivity_times_mean_free_path_along_worst_axis_1e-16_ohm_m2": 14.0}, "structure": {"cell": {"a": 9.257, "b": 9.41, "c": 5.398}, "sites": [["Ag", "4g", 0.2459, 0, 0], ["Ag", "4h", 0.3397, 0, 0.5], ["Ag", "4i", 0, 0.3357, 0], ["Au", "4j", 0, 0.2372, 0.5], ["Zn", "4k", 0, 0, 0.2481], ["Zn", "8m", 0.25, 0.25, 0.2498]], "relaxed_in": "r²SCAN", "starting_structure": "a calculated one from the Alexandria database"}, "ground_state": {"method": "r²SCAN", "program": "dft", "energy_above_hull_meV_per_atom": 72, "magnetic_order": "none"}, "notes_on_the_results": {"notes": ["The plasma frequency is 6.63 eV along a, 6.54 along b and 5.58 along c, with a root mean square of 6.27. On their own k-mesh, these sums have 0.30 states per eV and atom at the Fermi level.", "The resistivity times λ is 11.6 × 10⁻¹⁶ Ω m² along a, 12.0 along b and 14.0 along c, with a harmonic mean of 12.4."]}, "run_times": {"this_property": ["r²SCAN single point with band energies, 13 runs (14 atoms, 180 k-points): from 22 s (bands at 154 k-points) to 83 s (bands at 320 k-points) on 16 vCPUs (Intel Xeon), summing to 9.8 min.", "BoltzTraP2, band interpolation and Boltzmann transport, 5 runs (14 atoms, 6 bands): from 12 s (63 irreducible k-points) to 46 s (2,645 irreducible k-points) on 4 vCPUs (Intel Xeon), summing to 98 s.", "Together these used 2.7 vCPU-hours."]}}